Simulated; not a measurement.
{"formula": "SrCr2(P2O7)2", "space_group": "P-1", "property": "magnetic ordering temperature, exchange couplings and magnons", "method": {"name": "r²SCAN+U (U = 1 eV on Cr) fit to collinear orders' energies, with a classical Monte Carlo", "program": "The DFT code and UppASD 6.0.2", "known_error": "On oxides and fluorides with a U it was mostly too low, and came within a quarter of the measured ordering temperature for 7 of 9 in our first test but only 1 of 11 in a second, where it gave 0.1 to 2 times the measured one, and it was far too high for a ferromagnetic iodide."}, "notes": ["These values belong to the calculated collinear order, which may well not be the real one, and another order would have others.", "The couplings are from the energies of collinear orders, with the relaxed crystal held. 14 runs were made, in cells of up to 42 atoms. The k-meshes have 20 to 48 points.", "The model leaves out anisotropy, which can hold a collinear order against a small gain.", "The Curie–Weiss temperature is much rougher than an ordering temperature, and can have the wrong sign where couplings compete.", "A coupling's neighbours are the number of such pairs that an atom of its first site has, on average.", "With the same couplings, quantum spins S would have mean-field and Curie–Weiss temperatures (S + 1)/S times as large as these classical ones.", "With a U the couplings and magnons may still be too strong. Classical spins order too low, which can hide that in the temperature.", "An element's sites are numbered as they come in the structure.", "The remaining notes are on the crystal's structure and ground state.", "In our tests on oxides, the gap in r²SCAN with a U missed measured ones by 0.5 eV on average, and was about as often too wide as too narrow.", "r²SCAN+U can choose the wrong magnetic order, or give one to a crystal that really has none."], "caution": "Some of these results are doubtful; see the notes after them.", "structure": {"cell": {"a": 4.777, "b": 7.084, "c": 7.736, "alpha": 90.43, "beta": 92.16, "gamma": 106.69}, "sites": [["Sr", "1a", 0, 0, 0], ["Cr", "1b", 0, 0, 0.5], ["Cr", "1e", 0.5, 0.5, 0], ["P", "2i", 0.0378, 0.6229, 0.7557], ["P", "2i", 0.3813, 0.7644, 0.304], ["O", "2i", 0.0967, 0.8152, 0.6619], ["O", "2i", 0.1139, 0.3539, 0.0768], ["O", "2i", 0.1775, 0.8968, 0.2985], ["O", "2i", 0.1887, 0.5477, 0.3549], ["O", "2i", 0.316, 0.5672, 0.7897], ["O", "2i", 0.3795, 0.1856, 0.5587], ["O", "2i", 0.4859, 0.7541, 0.1182]], "relaxed_in": "r²SCAN+U (U = 1 eV on Cr)", "starting_structure": "a guess, made by putting other elements into another crystal's structure, and relaxing or resizing it with learned potentials"}, "values": {"curie_temperature_K": null, "mean_field_temperature_K": null, "curie_weiss_temperature_K": 1.5, "model_keeps_the_order": false, "magnon_bandwidth_meV": null, "mean_spins_with_what_they_induce_μB": {"Cr1": 3.0, "Cr2": 3.0}, "chief_couplings": [{"pair": "Cr1–Cr1", "distance_Å": 4.78, "neighbours": 2, "J_meV": -0.24}, {"pair": "Cr1–Cr1", "distance_Å": 7.08, "neighbours": 2, "J_meV": -0.02}, {"pair": "Cr2–Cr2", "distance_Å": 4.78, "neighbours": 2, "J_meV": 0.4}, {"pair": "Cr1–Cr2", "distance_Å": 5.24, "neighbours": 2, "J_meV": -0.08}, {"pair": "Cr1–Cr2", "distance_Å": 5.41, "neighbours": 2, "J_meV": -0.26}, {"pair": "Cr1–Cr2", "distance_Å": 6.13, "neighbours": 2, "J_meV": 0.39}, {"pair": "Cr1–Cr2", "distance_Å": 6.21, "neighbours": 2, "J_meV": 0.08}]}, "ground_state": {"method": "r²SCAN+U", "program": "dft", "energy_above_hull_meV_per_atom": 0, "magnetic_order": "ferromagnetic", "kind_of_order_is_decided_in_this_method": false}, "notes_on_the_results": {"notes": ["They are fitted to E = −Σ J e·e over pairs of unit vectors, so a positive J favours parallel spins. There are 7 couplings, out to 7.1 Å, which take in those of longer bonds. The fit misses the energies by 0.01 meV per spin, where those energies span 1.6 meV per spin. One of the orders lies 0.55 meV per spin below the calculated order.", "All of one atom's couplings add up to: Cr1 −0.27, Cr2 +1.05 meV.", "Cooled in UppASD, the model ends in another collinear order, 0.55 meV per spin below this order. That gain is 73.6% of the cooled state's energy. In that state the Cr2–Cr2 pairs at 4.78 Å that are parallel in this order have a mean cosine of −1.00, and the Cr1–Cr2 pairs at 5.41 Å that are parallel in this order have a mean cosine of −1.00.", "In a classical Monte Carlo (UppASD) the cooled state orders at 4.1 K, against 6.3 K in mean field. Since that state isn't the collinear order that was calculated, neither of its temperatures is given as a value.", "The remaining notes are on the crystal's structure and ground state.", "The magnetic order is undecided, since the lowest states are too close to rank with confidence.", "The gap depends on the order: in r²SCAN+U and on the same k-points, another state, with opposed spins and no net moment, has a gap that is 0.24 eV wider."]}, "run_times": {"this_property": ["r²SCAN+U single point, 14 runs (spin-polarised): from 10 s (21 atoms, 48 k-points) to 24 s (42 atoms, 36 k-points) on 16 vCPUs (AMD EPYC), summing to 3.9 min.", "UppASD, classical Heisenberg Monte Carlo temperature scan with the model's ground state (2 spins and 11 couplings per cell, supercells of some thousands of spins): 32 s on 16 vCPUs (AMD EPYC).", "Together these used 71 vCPU-minutes."]}}